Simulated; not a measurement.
{"formula": "Ba2PaIrS6", "space_group": "Fm-3m", "property": "spin–orbit splittings at the band edges", "method": {"name": "r²SCAN with spin–orbit coupling", "program": "dft", "known_error": "In our tests on 11 semiconductors with no atom heavier than tellurium, r²SCAN's split-off energies were typically 5% under the measured ones (in Carrier and Wei, arXiv:cond-mat/0403409), while its gaps are usually too narrow, and its spin splittings have had only one test against measurement (Sakano et al., arXiv:1205.3005)."}, "notes": ["The bands, and so the gap, were made self-consistent with spin–orbit coupling, with no atom moved.", "The crystal has an inversion, which with time reversal keeps every level twofold, so no band's spins are split.", "The remaining notes are on the crystal's structure and ground state.", "Few compounds of Pa have been made, so a missing competing phase is likelier than usual.", "The gap in r²SCAN is typically 20 to 30% too narrow, by our tests.", "With spin–orbit coupling a gap in r²SCAN is usually too narrow, so it needn't be nearer the real one than the gap without."], "structure": {"cell": {"a": 9.883}, "sites": [["Ba", "8c", 0.25, 0.25, 0.25], ["Pa", "4a", 0, 0, 0], ["Ir", "4b", 0.5, 0.5, 0.5], ["S", "24e", 0.2611, 0, 0]], "relaxed_in": "r²SCAN", "starting_structure": "a calculated one from the Alexandria database"}, "values": {"r²SCAN_gap_without_the_coupling_eV": 1.37, "r²SCAN_gap_with_the_coupling_eV": 1.21, "valence_top_at": "X", "conduction_bottom_at": "X", "valence_spin_splitting_meV": 0, "valence_spin_splitting_coefficient_α_eV_Å": 0, "conduction_spin_splitting_meV": 0, "conduction_spin_splitting_coefficient_α_eV_Å": 0}, "ground_state": {"method": "r²SCAN", "program": "dft", "energy_above_hull_meV_per_atom": 52, "magnetic_order": "none"}, "notes_on_the_results": {"notes": ["Without the coupling, neither edge is a threefold level that lies clear of the other bands, so no split-off energy is given."]}, "run_times": {"this_property": ["r²SCAN+SOC single point with band energies (10 atoms, 4×4×4 k-mesh, with a search for the band edges over many further k-points): 7 s on 16 vCPUs (Intel Xeon)."]}}